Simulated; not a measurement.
{"formula": "Y6Co2Au", "space_group": "Immm", "property": "magnetic ground state among collinear orders", "method": {"name": "r²SCAN", "program": "dft", "known_error": "On metals of V to Ni other than oxides and halides in our tests, it told rightly whether a magnet has a net moment or is an antiferromagnet in 82 of 96, made strong magnets' net moments 14% too large on average, and gave moments to 13 of 22 that have no magnetic order. Its competing phases and elements may have used any of our builds. Put on one zero, their energies agreed within 0.13 meV per atom in nine of ten, but about one magnetic run in fifty ended in another state."}, "notes": ["The moments are spins alone, and a site's is that within a sphere whose radius is about 0.4 of its atom's shortest bond.", "A label such as Y1 counts that element's sites, in the structure's order.", "The values with spin–orbit coupling rest on a further run, with no atom moved and the spins started along c. All the others leave it out.", "r²SCAN puts the magnetic metals Cr, Fe and Co too low in energy beside many of their compounds, so one that has been made can seem unstable, most of all where that element is among its competing phases.", "Plain r²SCAN's moments in the antiferromagnetic metals that we tested were about right where the measured ones are large, but 1 to 2 μB too high where those are about 2 μB or less. Plain r²SCAN also gives moments, small or large, to many metals that have no magnetic order."], "caution": "Some of these results are doubtful; see the notes after them.", "values": {"magnetic_order": "antiferromagnetic", "kind_of_order_is_decided_in_this_method": true, "net_moment_μB_per_formula_unit": 0.0, "site_moments_μB": {"Y1": [0.15, -0.15], "Y2": [0.14, -0.14], "Co1": [1.09, -1.09], "Co2": [1.08, -1.08]}, "with_spin_orbit": {"sizes_of_spin_moments_μB": {"Co": 1.08}}, "without_it_on_the_same_k_points": {"sizes_of_spin_moments_μB": {"Co": 1.09}}, "list_of_orders": [{"order": "the ground state's order (spins opposed in none of the Co2–Co2 pairs at 2.18 Å, none of the Co1–Co1 pairs at 3.19 Å, none of the Co1–Co2 pairs at 4.15 Å and all at 5.76 Å)", "energy_meV_per_magnetic_atom": -24}, {"order": "spins opposed in none of the Co2–Co2 pairs at 2.18 Å, none of the Co1–Co1 pairs at 3.19 Å, all of the Co1–Co2 pairs at 4.15 Å and none at 5.76 Å", "energy_meV_per_magnetic_atom": -17.8}, {"order": "spins opposed in none of the Co2–Co2 pairs at 2.18 Å, none of the Co1–Co1 pairs at 3.19 Å, all of the Co1–Co2 pairs at 4.15 Å and all at 5.76 Å", "energy_meV_per_magnetic_atom": -9.6}, {"order": "parallel spins on Co1 and Co2", "energy_meV_per_magnetic_atom": 0}, {"order": "spins opposed in all of the Co2–Co2 pairs at 2.18 Å, none of the Co1–Co1 pairs at 3.19 Å, all of the Co1–Co2 pairs at 4.15 Å and half at 5.76 Å (0.4 to 1.1 μB on Co)", "energy_meV_per_magnetic_atom": 7.9}]}, "structure": {"cell": {"a": 9.332, "b": 9.605, "c": 9.871}, "sites": [["Y", "8l", 0, 0.309, 0.2441], ["Y", "8m", 0.1858, 0, 0.1699], ["Y", "8n", 0.2777, 0.3216, 0], ["Co", "4g", 0, 0.1642, 0], ["Co", "4i", 0, 0, 0.3902], ["Au", "2b", 0, 0.5, 0.5], ["Au", "2d", 0.5, 0, 0.5]], "relaxed_in": "r²SCAN", "starting_structure": "a guess, made by putting other elements into a known structure and scaling its cell"}, "ground_state": {"method": "r²SCAN", "program": "dft", "energy_above_hull_meV_per_atom": 42}, "notes_on_the_results": {"notes": ["By their coarse meshes of k-points, the list's energies can be several meV off.", "Spins are parallel out to 4.16 Å, and opposed in all of the Co1–Co2 pairs at 5.77 Å and in none at 6.22 Å. The spins form alternating (100) layers, 4.7 Å apart.", "This is the lowest state found from 19 collinear starts. The list's distances and energies, per Co, are from rougher runs with fewer k-points, on the structure relaxed from parallel spins. With the two compared states relaxed and with the full k-points, this state lies 25 meV per Co below the state whose large Co spins are parallel. The list leaves out further states, from +11.6 up."]}}